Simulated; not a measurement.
{"formula": "YRu2Ga2C", "space_group": "P4/mmm", "property": "plasma frequency and Fermi velocity", "method": {"name": "r²SCAN", "program": "The DFT code and BoltzTraP2 26.3.1", "known_error": "In our tests on 28 metals, its plasma frequencies missed the measured ones by 13% in the median and were mostly too high, most of all in the magnets Fe and FeSn, at 1.7 and 2.6 times the measured."}, "notes": ["BoltzTraP2 interpolated the bands from 220 irreducible k-points. The sums over the Fermi surface are at 300 K, without spin–orbit coupling. The plasma frequency is Drude's, unscreened. All electrons are taken to have one mean free path λ, which isn't calculated. Correlations that make electrons heavier are left out."], "structure": {"cell": {"a": 4.075, "c": 5.503}, "sites": [["Y", "1a", 0, 0, 0], ["Ru", "2e", 0, 0.5, 0.5], ["Ga", "2h", 0.5, 0.5, 0.2192], ["C", "1b", 0, 0, 0.5]], "relaxed_in": "r²SCAN", "starting_structure": "a calculated one from the Alexandria database"}, "values": {"plasma_frequency_eV": 4.04, "rms_fermi_velocity_1e5_m_per_s": 4.4, "resistivity_times_mean_free_path_1e-16_ohm_m2": 14.1, "lowest_plasma_frequency_eV": 3.98, "highest_plasma_frequency_eV": 4.17, "resistivity_times_mean_free_path_along_best_axis_1e-16_ohm_m2": 13.8, "resistivity_times_mean_free_path_along_worst_axis_1e-16_ohm_m2": 14.3}, "ground_state": {"method": "r²SCAN", "program": "dft", "energy_above_hull_meV_per_atom": 36, "magnetic_order": "none"}, "notes_on_the_results": {"notes": ["The plasma frequency is 3.98 eV in the ab plane and 4.17 along c, with a root mean square of 4.04. On their own k-mesh, these sums have 0.49 states per eV and atom at the Fermi level.", "The resistivity times λ is 14.3 × 10⁻¹⁶ Ω m² in the ab plane and 13.8 along c, with a harmonic mean of 14.1."]}, "run_times": {"this_property": ["r²SCAN single point with band energies, 3 runs (6 atoms, 490 k-points): from 11 s (bands at 90 k-points) to 17 s (bands at 320 k-points) on 4 vCPUs (AMD EPYC), summing to 40 s.", "BoltzTraP2, band interpolation and Boltzmann transport, 2 runs (6 atoms, 3 bands): 5 s (220 irreducible k-points) and 6 s (90 irreducible k-points) on 4 vCPUs (AMD EPYC).", "Together these used 3.4 vCPU-minutes."]}}